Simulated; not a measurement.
{"formula": "La6InSb2Te3", "space_group": "C2/m", "property": "orbital make-up of the electronic states", "method": {"name": "r²SCAN+rVV10, with Löwdin's projections of the states", "program": "our DFT code", "known_error": "In our tests on 61 crystals, our DFT code and VASP agreed within 0.05 eV on a centre and 1 point on a share nine times in ten, but another choice of orbitals often changes a share by 10 to 60% of itself, and typically moves a centre by 0.1 eV, or by 0.3 for an early metal's d and 0.7 for a metal's p."}, "notes": ["Our DFT code projects the states on free atoms' orbitals, made orthogonal by Löwdin's method, and our own script averages over energy, so counts and shares are approximate.", "A shell's centre is the mean energy of the middle 80% of its filled states, over all its element's atoms, and its marks are the means around their 10% and 90% points. Its count includes its share of the bonds, so a formally empty shell has one too.", "Energies are from the Fermi level, and states are counted down to −12 eV, or −17 for La 5d, In 5s, In 5p, Sb 5s, Sb 5p, Te 5s and Te 5p. A shell may have gaps between its marks, so its centre is a mean and needn't be a level. Weight in a distant band can pull a mark far out, and the centre too.", "Densities of states are of both spins, and are converged to about 5%, except beside narrow peaks and in dips. Those at the Fermi level are averaged over about 0.1 eV, so beside a steep edge they take in its tail.", "The rest of the states lies in shells that aren't named, such as most elements' outer s, or in no orbital, as between the atoms. Most metals' empty p shells aren't projected on, so their neighbours' counts and shares take in part of that weight.", "The d shell of La is wide enough to take in part of the neighbours' states, so its weight in the filled states and at the Fermi level can be too high.", "The f shell of La is empty in the free atom, so its count is mixed in from other states, and its weight in the filled states and at the Fermi level depends much on the projection.", "These states are calculated without spin–orbit coupling, which would split In 5p, Sb 5p and Te 5p."], "structure": {"cell": {"a": 20.092, "b": 4.561, "c": 9.288, "beta": 103.29}, "sites": [["La", "4i", 0.164, 0, 0.0873], ["La", "4i", 0.1686, 0, 0.5782], ["La", "4i", 0.4987, 0, 0.7528], ["In", "2a", 0, 0, 0], ["Sb", "4i", 0.3328, 0, 0.6652], ["Te", "2c", 0, 0, 0.5], ["Te", "4i", 0.3318, 0, 0.1672]], "relaxed_in": "r²SCAN+rVV10", "starting_structure": "a calculated one from the Alexandria database"}, "values": {"filled_shells": {"La 5d": {"electrons_per_atom": 2.1, "centre_eV": -2.47, "lower_mark_eV": null, "upper_mark_eV": -0.4}, "La 4f": {"electrons_per_atom": 0.1, "centre_eV": -1.93, "lower_mark_eV": -4.5, "upper_mark_eV": -0.2}, "In 5s": {"electrons_per_atom": 1.2, "centre_eV": -4.97, "lower_mark_eV": -5.4, "upper_mark_eV": -3.6}, "In 5p": {"electrons_per_atom": 2.3, "centre_eV": -0.7, "lower_mark_eV": -2.1, "upper_mark_eV": -0.3}, "Sb 5s": {"electrons_per_atom": 1.5, "centre_eV": -9.16, "lower_mark_eV": -9.3, "upper_mark_eV": -9.0}, "Sb 5p": {"electrons_per_atom": 3.7, "centre_eV": -2.3, "lower_mark_eV": -3.2, "upper_mark_eV": -1.9}, "Te 5s": {"electrons_per_atom": 1.6, "centre_eV": -11.92, "lower_mark_eV": -12.0, "upper_mark_eV": -11.8}, "Te 5p": {"electrons_per_atom": 4.4, "centre_eV": -3.68, "lower_mark_eV": -4.3, "upper_mark_eV": -2.8}}, "states_at_the_fermi_level_per_eV_per_atom": 0.38, "mean_states_per_eV_per_atom_in_ranges_from_the_fermi_level": {"−1.5 to 0 eV": 0.39, "−0.3 to 0 eV": 0.34, "0 to 0.3 eV": 0.44, "0 to 1.5 eV": 1.1}, "shares_at_the_fermi_level_percent": {"La 5d": 66, "In 5p": 12, "La 4f": 10, "Te 5p": 4, "Sb 5p": 3, "the rest": 4}, "states_at_the_fermi_level_per_eV_per_atom_of_its_element": {"La 5d": 0.51, "La 4f": 0.079, "In 5s": 0.002, "In 5p": 0.56, "Sb 5s": 0.001, "Sb 5p": 0.07, "Te 5s": 0.003, "Te 5p": 0.058}}, "ground_state": {"method": "r²SCAN+rVV10", "program": "our DFT code", "energy_above_hull_meV_per_atom": 32, "magnetic_order": "none"}, "notes_on_the_results": {"notes": ["Part of La 5d lies far down, among the s bands, which pull its lower mark down to −7.2 eV, so that isn't given as a value.", "Within 1.5 eV of the Fermi level the density of states, per eV and atom and averaged over about 0.1 eV, is highest (5.26) at the upper end of that range. Unaveraged, it is under 0.002, as in a gap or a very light band, from about −1.38 to −1.13 eV."]}, "run_times": {"this_property": ["Our DFT code, r²SCAN+rVV10 single point with density of states (12 atoms, 256 k-points, 1,800-point k-mesh for the density of states): 3.3 min on 16 vCPUs (AMD EPYC)."]}}